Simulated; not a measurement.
{"formula": "Hf3NbAl2C2", "space_group": "P3m1", "property": "orbital make-up of the electronic states", "method": {"name": "r²SCAN, with Löwdin's projections of the states", "program": "our DFT code", "known_error": "In our tests on 61 crystals, our DFT code and VASP agreed within 0.05 eV on a centre and 1 point on a share nine times in ten, but another choice of orbitals often changes a share by 10 to 60% of itself, and typically moves a centre by 0.1 eV, or by 0.3 for an early metal's d and 0.7 for a metal's p."}, "notes": ["Our DFT code projects the states on free atoms' orbitals, made orthogonal by Löwdin's method, and our own script averages over energy, so counts and shares are approximate.", "A shell's centre is the mean energy of the middle 80% of its filled states, over all its element's atoms, and its marks are the means around their 10% and 90% points. Its count includes its share of the bonds, so a formally empty shell has one too.", "Energies are from the Fermi level, and states are counted down to −17 eV. A shell may have gaps between its marks, so its centre is a mean and needn't be a level. Weight in a distant band can pull a mark far out, and the centre too.", "Densities of states are of both spins, and are converged to about 5%, except beside narrow peaks and in dips. Those at the Fermi level are averaged over about 0.1 eV, so beside a steep edge they take in its tail.", "The rest of the states lies in shells that aren't named, such as most elements' outer s, or in no orbital, as between the atoms. Most metals' empty p shells aren't projected on, so their neighbours' counts and shares take in part of that weight.", "These states are calculated without spin–orbit coupling, which would split Hf 5d."], "structure": {"cell": {"a": 3.214, "c": 14.282}, "sites": [["Hf", "1a", 0, 0, 0], ["Hf", "1a", 0, 0, 0.3289], ["Hf", "1b", "1/3", "2/3", 0.5067], ["Nb", "1b", "1/3", "2/3", 0.8254], ["Al", "1a", 0, 0, 0.6702], ["Al", "1b", "1/3", "2/3", 0.1647], ["C", "1c", "2/3", "1/3", 0.4171], ["C", "1c", "2/3", "1/3", 0.9109]], "relaxed_in": "r²SCAN", "starting_structure": "a calculated one, made by putting other elements into a structure from the Materials Project or the Crystallography Open Database and relaxing it with the learned potential PET-OMat"}, "values": {"filled_shells": {"Hf 5d": {"electrons_per_atom": 2.9, "centre_eV": -2.71, "lower_mark_eV": null, "upper_mark_eV": -0.5}, "Nb 4d": {"electrons_per_atom": 4.1, "centre_eV": -2.73, "lower_mark_eV": -6.8, "upper_mark_eV": -0.6}, "Al 3p": {"electrons_per_atom": 2.2, "centre_eV": -2.41, "lower_mark_eV": -6.1, "upper_mark_eV": -0.8}, "C 2p": {"electrons_per_atom": 3.2, "centre_eV": -3.68, "lower_mark_eV": -5.4, "upper_mark_eV": -2.1}}, "states_at_the_fermi_level_per_eV_per_atom": 0.3, "mean_states_per_eV_per_atom_in_ranges_from_the_fermi_level": {"−1.5 to 0 eV": 0.55, "−0.3 to 0 eV": 0.4, "0 to 0.3 eV": 0.23, "0 to 1.5 eV": 0.31}, "shares_at_the_fermi_level_percent": {"Hf 5d": 53, "Nb 4d": 26, "Al 3p": 11, "C 2p": 3, "the rest": 7}, "states_at_the_fermi_level_per_eV_per_atom_of_its_element": {"Hf 5d": 0.43, "Nb 4d": 0.63, "Al 3p": 0.14, "C 2p": 0.037}}, "ground_state": {"method": "r²SCAN", "program": "our DFT code", "energy_above_hull_meV_per_atom": 57, "magnetic_order": "none"}, "notes_on_the_results": {"notes": ["Part of Hf 5d lies far down, among the s bands, which pull its lower mark down to −7.8 eV, so that isn't given as a value.", "Within 1.5 eV of the Fermi level the density of states, per eV and atom and averaged over about 0.1 eV, is highest (0.85) at −1.15 eV. It stays above half of that from −2.18 to −0.63 eV, which reaches beyond those 1.5 eV. Within 1.5 eV of the Fermi level it is lowest (0.20) at +0.30 eV."]}, "run_times": {"this_property": ["Our DFT code, r²SCAN single point with density of states (8 atoms, 507 k-points, 2,645-point k-mesh for the density of states): 29 s on 16 vCPUs (AMD EPYC)."]}}